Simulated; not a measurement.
{"formula": "Nb3Ga", "space_group": "Pm-3n", "property": "electric field gradients and quadrupole couplings", "method": {"name": "r²SCAN", "program": "dft", "known_error": "In our tests on 74 crystals, 83 quadrupole couplings of various elements lay typically 10% from the measured ones, and within 25% four times in five, though small ones can be far off."}, "notes": ["The gradients are for atoms at rest. Vzz is the tensor's principal value of largest size. A coupling is the size of eQVzz/h, for the isotope's tabulated quadrupole moment Q (Stone, IAEA, INDC(NDS)-0833, 2021)."], "values": {"sites": {"Nb": {"Vzz_1e21_V_per_m2": 11.8, "asymmetry": 0.0, "Vzz_axis": "along ⟨100⟩ (towards a neighbouring Nb)", "isotope": "93Nb", "quadrupole_coupling_size_MHz": 91.5, "highest_NQR_line_MHz": 15.3}, "Ga": {"Vzz_1e21_V_per_m2": 0.0}}}, "structure": {"cell": {"a": 5.164}, "sites": [["Nb", "6c", 0.25, 0, 0.5], ["Ga", "2a", 0, 0, 0]], "relaxed_in": "r²SCAN", "starting_structure": "a measured one from the Crystallography Open Database"}, "ground_state": {"method": "r²SCAN", "program": "dft", "energy_above_hull_meV_per_atom": 45, "magnetic_order": "none"}, "notes_on_the_results": {"notes": ["By Löwdin's projections, Nb's d orbitals hold 4.33 electrons, and dxy + dx²−y² − (dxz + dyz)/2 − dz² is −0.12, with z along the axis of Vzz. These counts move charge from anions to cations, so they compare only between sites with like neighbours, and to about 0.03 electron. A positive imbalance makes Vzz more positive, but uneven p orbitals, which aren't counted, often outweigh it."]}, "run_times": {"this_property": ["r²SCAN single point with electric field gradients, 2 runs (8 atoms): 9 s (1,372 k-points) and 12 s (2,916 k-points) on 4 vCPUs.", "r²SCAN single point (8 atoms, 686 k-points): 9 s on 4 vCPUs (Intel Xeon).", "Together these used 2.0 vCPU-minutes."]}}